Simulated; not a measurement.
{"formula": "MnPtCuZn", "space_group": "F-43m", "property": "Bader charges", "method": {"name": "r²SCAN, with Bader's analysis of the density", "program": "our DFT code", "known_error": "In our tests on over 100 crystals, our DFT code's and VASP's mean charges of an element differed by 0.01 e in the median, and by about 0.3 e at most, in perchlorates, where our DFT code's match a calculation with all the electrons."}, "notes": ["A Bader charge is not an oxidation state: in a salt it's usually smaller, and in an alloy it also counts how the atoms share the space.", "Our own script averages the atoms' charges, and gives any maximum of the density on a bond between two like atoms of a non-metal or metalloid to those atoms.", "Electrons between the atoms, as in an electride, count as an atom's unless the density has a maximum there.", "The values leave out spin–orbit coupling.", "The remaining notes are on the crystal's structure and ground state.", "r²SCAN can give a metal moments that are too large, or that the real one lacks, and can choose the wrong order."], "caution": "The crystal's structure or ground state is in some doubt; see the notes after the results.", "values": {"mean_charges_e": {"Mn": 0.89, "Pt": -1.26, "Cu": -0.04, "Zn": 0.42}, "mean_basin_volumes_Å3": {"Mn": 10.6, "Pt": 20.7, "Cu": 12.6, "Zn": 11.4}}, "structure": {"cell": {"a": 6.049}, "sites": [["Mn", "4a", 0, 0, 0], ["Pt", "4c", 0.25, 0.25, 0.25], ["Cu", "4d", 0.75, 0.75, 0.75], ["Zn", "4b", 0.5, 0.5, 0.5]], "relaxed_in": "r²SCAN", "starting_structure": "a calculated one from the Open Quantum Materials Database"}, "ground_state": {"method": "r²SCAN", "program": "our DFT code", "energy_above_hull_meV_per_atom": 45, "magnetic_order": "antiferromagnetic"}, "notes_on_the_results": {"notes": ["The remaining notes are on the crystal's structure and ground state.", "In its magnetic order, a distortion shifts atoms by up to 0.02 Å, which is averaged out in the structure that is given."]}, "run_times": {"this_property": ["Our DFT code, r²SCAN single point with Bader charges (8 atoms, 864 k-points, spin-polarised): 73 s on 4 vCPUs (AMD EPYC)."]}}